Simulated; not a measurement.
{"formula": "Ag2F3", "space_group": "C2/c", "property": "electronic permittivity and Born charges", "method": {"name": "HSE06 perturbation theory, with the ions held, on the structure from r²SCAN, in its magnetic order and averaged over that order's domains", "program": "dft", "known_error": "In our tests of HSE06 on 15 magnetic insulators, beside four in which it gave no value or didn't finish, the electronic permittivity was typically 6% from the measured one, and no crystal's mean error was much over 10%, except in two compounds of Eu, whose values were 20 and 51% too high, but no tested crystal had a moment on a 4d or 5d metal."}, "notes": ["The indices and the reflectance, at normal incidence, hold well below the gap and above the vibrations, and the polarisability is by Clausius and Mossotti's relation. A single permittivity is a mean over directions, and the single index and the reflectance follow from the mean electronic permittivity. The principal indices are listed lowest first, and the birefringence is their spread.", "Tensors have x along a and y in the plane of a and b, and a Born tensor is that of the atom at its site's listed position, with a row for each direction of the field. An element's sites are numbered in the structure's order.", "The structure's stability wasn't tested in HSE06.", "The remaining notes are on the crystal's structure and ground state.", "r²SCAN can choose the wrong magnetic order, or give one to a crystal that really has none."], "caution": "Some of these results are doubtful; see the notes after them.", "values": {"electronic_permittivity": 3.63, "refractive_index": 1.91, "principal_refractive_indices": [1.763, 1.869, 2.072], "birefringence": 0.31, "reflectance_below_the_gap": 0.097, "electronic_polarisability_Å3_per_formula_unit": 8.15, "electronic_permittivity_tensor": [[3.57, 0, 0.23], [0, 3.11, 0], [0.23, 0, 4.22]], "born_charges_e": [{"site": "Ag1", "mean": 2.39, "tensor": [[2.33, 0.4, 0.08], [0.3, 1.95, -0.24], [0.06, -0.08, 2.89]]}, {"site": "Ag2", "mean": 1.35, "tensor": [[1.24, 0, 0.18], [0, 1.26, 0], [0.15, 0, 1.54]]}, {"site": "F1", "mean": -1.25, "tensor": [[-1.6, 0, -0.64], [0, -0.97, 0], [-0.64, 0, -1.19]]}, {"site": "F2", "mean": -1.24, "tensor": [[-0.99, -0.17, 0.19], [-0.19, -1.12, 0.33], [0.22, 0.28, -1.62]]}]}, "structure": {"cell": {"a": 9.517, "b": 6.354, "c": 5.746, "beta": 122.72}, "sites": [["Ag", "4c", 0.25, 0.25, 0], ["Ag", "4e", 0, 0.2426, 0.25], ["F", "4e", 0, 0.8639, 0.25], ["F", "8f", 0.2059, 0.4059, 0.6471]], "relaxed_in": "r²SCAN", "starting_structure": "a calculated one from the Alexandria database"}, "ground_state": {"method": "r²SCAN", "program": "dft", "energy_above_hull_meV_per_atom": 18, "magnetic_order": "antiferromagnetic", "kind_of_order_is_decided_in_this_method": false}, "notes_on_the_results": {"notes": ["Where the gap without exact exchange is narrow or closed, as it is here, HSE06's electronic permittivity can be far off.", "The remaining notes are on the crystal's structure and ground state.", "The crystal's relaxation began in space group R-3 with 10 atoms in the primitive cell, and didn't keep that symmetry.", "The magnetic order is undecided, since the states that were compared may fill their orbitals differently.", "Against the structure on which the magnetic orders were first compared, the lowest one's relaxation strains the crystal by up to 4.7% and shifts atoms by up to 0.25 Å.", "Without a U, the gap in r²SCAN of a compound with moments on an open d shell can be several times too narrow."]}, "run_times": {"this_property": ["HSE06 single point (20 atoms, 32 k-points, spin-polarised): 69 s on 16 vCPUs (AMD EPYC).", "HSE06 DFPT permittivity and Born charges with their ground state (20 atoms, 32 k-points, further k-points of its own for the field's response, spin-polarised): 13 min on 32 vCPUs (AMD EPYC).", "Together these used 7.4 vCPU-hours."]}}